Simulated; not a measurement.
{"formula": "Li2Ba2SbP", "space_group": "P-6m2", "property": "spin–orbit splittings at the band edges", "method": {"name": "r²SCAN with spin–orbit coupling", "program": "dft", "known_error": "In our tests on 11 semiconductors with no atom heavier than tellurium, r²SCAN's split-off energies were typically 5% under the measured ones (in Carrier and Wei, arXiv:cond-mat/0403409), while its gaps are usually too narrow, and its spin splittings have had only one test against measurement (Sakano et al., arXiv:1205.3005)."}, "notes": ["The bands, and so the gap, were made self-consistent with spin–orbit coupling, with no atom moved.", "The remaining notes are on the crystal's structure and ground state.", "Without spin–orbit coupling, a narrow gap in r²SCAN+rVV10 of a compound of Sb, Te, Hg or Tl can be too wide as well as too narrow.", "With spin–orbit coupling a gap in r²SCAN+rVV10 is usually too narrow, so it needn't be nearer the real one than the gap without."], "structure": {"cell": {"a": 4.709, "c": 8.895}, "sites": [["Li", "1a", 0, 0, 0], ["Li", "1d", "1/3", "2/3", 0.5], ["Ba", "2i", "2/3", "1/3", 0.2367], ["Sb", "1b", 0, 0, 0.5], ["P", "1c", "1/3", "2/3", 0]], "relaxed_in": "r²SCAN+rVV10", "starting_structure": "a calculated one from the Open Quantum Materials Database"}, "values": {"r²SCAN_gap_without_the_coupling_eV": 1.1, "r²SCAN_gap_with_the_coupling_eV": 0.95, "valence_top_at": "Γ", "conduction_bottom_at": "M", "valence_split_off_energy_eV": 0.42, "valence_spin_splitting_meV": 0, "valence_spin_splitting_coefficient_α_eV_Å": "under 0.05", "conduction_spin_splitting_meV": 0, "conduction_spin_splitting_coefficient_α_eV_Å": "under 0.05"}, "ground_state": {"method": "r²SCAN+rVV10", "program": "dft", "energy_above_hull_meV_per_atom": 27, "magnetic_order": "none"}, "notes_on_the_results": {"notes": ["Without the coupling, the valence edge at Γ has three levels within 149 meV. With it, the second pair of levels there lies 125 meV lower than the first, and the third 497 meV lower. That fits one threefold level which the crystal field has split, with a split-off energy of 416 meV, though the levels' orbitals weren't examined.", "Without the coupling, the conduction edge isn't a threefold level that lies clear of the other bands, so it gets no split-off energy.", "Spins at the valence edge: the band's two branches lie within 1 meV of each other. Near Γ they have no splitting that is linear in k, or one with a coefficient under 0.05 eV Å.", "Spins at the conduction edge: the band's two branches lie within 1 meV of each other. Near M they have no splitting that is linear in k, or one with a coefficient under 0.05 eV Å. The fit gives about 0.032, which is too small to be resolved here."]}, "run_times": {"this_property": ["r²SCAN single point, 2 runs (6 atoms): 7 s (75 k-points) and 8 s (320 k-points) on 4 vCPUs (Intel Xeon).", "r²SCAN single point with band energies, 2 runs (6 atoms, 75 k-points): 9 s (bands at 18 k-points) and 14 s (bands at 56 k-points) on 4 vCPUs (Intel Xeon).", "r²SCAN+SOC single point with band energies (6 atoms, 75 k-points, with a search for the band edges over many further k-points): 14 s on 16 vCPUs (Intel Xeon).", "Together these used 6.3 vCPU-minutes."]}}